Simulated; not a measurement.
{"formula": "ScZrRh6", "space_group": "P6_3/mmc", "property": "Bader charges", "method": {"name": "r²SCAN, with Bader's analysis of the density", "program": "our DFT code", "known_error": "In our tests on over 100 crystals, our DFT code's and VASP's mean charges of an element differed by 0.01 e in the median, and by about 0.3 e at most, in perchlorates, where our DFT code's match a calculation with all the electrons."}, "notes": ["A Bader charge is not an oxidation state: in a salt it's usually smaller, and in an alloy it also counts how the atoms share the space.", "Our own script averages the atoms' charges, and gives any maximum of the density on a bond between two like atoms of a non-metal or metalloid to those atoms.", "Electrons between the atoms, as in an electride, count as an atom's unless the density has a maximum there."], "values": {"mean_charges_e": {"Sc": 1.62, "Zr": 1.73, "Rh": -0.56}, "mean_basin_volumes_Å3": {"Sc": 9.3, "Zr": 11.8, "Rh": 16.5}}, "structure": {"cell": {"a": 5.567, "c": 8.967}, "sites": [["Sc", "2c", "1/3", "2/3", 0.25], ["Zr", "2a", 0, 0, 0], ["Rh", "6g", 0.5, 0, 0], ["Rh", "6h", 0.8292, 0.6584, 0.25]], "relaxed_in": "r²SCAN", "starting_structure": "a calculated one, made by putting other elements into a structure from the Materials Project or the Crystallography Open Database and relaxing it with the learned potential PET-OMat"}, "ground_state": {"method": "r²SCAN", "program": "our DFT code", "energy_above_hull_meV_per_atom": 34, "magnetic_order": "none"}, "notes_on_the_results": {"notes": ["The remaining notes are on the crystal's structure and ground state.", "Another structure of this formula, one built by analogy with a form of UScRh₆, in space group P4/mmm, lies 33 meV per atom below the crystal."]}, "run_times": {"this_property": ["Our DFT code, r²SCAN single point with Bader charges (16 atoms, 486 k-points): 58 s on 4 vCPUs (Intel Xeon)."]}}